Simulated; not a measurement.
{"formula": "MoN", "space_group": "P6_3mc", "property": "the elastic constants, and the bulk, shear and Young's moduli", "method": {"name": "small strains, starting from the crystal as relaxed in optB88-vdW", "program": "VASP 6.6.1", "run_in": "optB88-vdW", "as_run": ["VASP strained the relaxed crystal, in optB88-vdW."], "in_general": "The cell is strained slightly along each independent direction, its atoms are relaxed, and the elastic constants are read from the stresses, in the ground state's own method and magnetic order. The moduli are Hill's means for a dense polycrystal at 0 K. They say how a perfect crystal gives at first, and nothing of when it yields or breaks. Our DFT code, VASP or ABINIT gives the forces and stresses, and our own scripts fit the constants to them. Outside our DFT code they also relax the atoms, and they correct VASP's stress for its cutoff."}, "notes": ["VASP strained the relaxed crystal, in optB88-vdW."], "caution": "Some of these results are doubtful; see the notes after them.", "structure": {"cell": {"a": 5.757, "c": 5.669}, "sites": [["Mo", "2a", 0, 0, 0], ["Mo", "6c", 0.4882, 0.5118, 0.0066], ["N", "2b", "1/3", "2/3", 0.7335], ["N", "6c", 0.1665, 0.8335, 0.2623]], "relaxed_in": "optB88-vdW", "starting_structure": "a measured one from the Crystallography Open Database"}, "values": {"bulk_modulus_in_GPa": 336, "shear_modulus_in_GPa": 205, "Young's_modulus_in_GPa": 512}, "notes_on_the_results": {"notes": ["Elastic constants in GPa (atoms relaxed under strains of about 2%, x along a and y in the plane of a and b): C₁₁ = 531, C₁₂ = 197, C₁₃ = 221, C₃₃ = 719, C₄₄ = 249.", "A polycrystal, by Hill's mean: bulk modulus 336 GPa, shear modulus 205 GPa, Young's modulus 512 GPa, Poisson's ratio 0.25.", "A strain moves atoms by up to 0.08 Å, so a constant may depend on the strain's size."]}, "run_times": {"this_calculation": ["The learned potential PET-OMat, finite-difference Hessian to precondition DFT's relaxation, 5 runs (16 atoms): 10 to 13 s each on 4 vCPUs (AMD EPYC), summing to 56 s.", "VASP, optB88-vdW relaxation in a fixed cell for the elastic constants, 5 runs (16 atoms, 10×10×10 k-mesh): from 6.9 min (3 steps) to 95 min (7 steps) on 32 vCPUs (AMD EPYC), summing to 3.1 h.", "VASP, optB88-vdW single point for the elastic constants (16 atoms, 10×10×10 k-mesh): 7.0 min on 32 vCPUs (AMD EPYC).", "Together these used 103 vCPU-hours."]}}